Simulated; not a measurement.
{"formula": "RbNiCoCl6", "space_group": "P312", "property": "Bader charges", "method": {"name": "r²SCAN+U+rVV10 (U = 2.4 eV on Ni and 2.3 eV on Co), with Bader's analysis of the density", "program": "our DFT code", "known_error": "In our tests on over 100 crystals, our DFT code's and VASP's mean charges of an element differed by 0.01 e in the median, and by about 0.3 e at most, in perchlorates, where our DFT code's match a calculation with all the electrons."}, "notes": ["A Bader charge is not an oxidation state: in a salt it's usually smaller, and in an alloy it also counts how the atoms share the space.", "Our own script averages the atoms' charges, and gives any maximum of the density on a bond between two like atoms of a non-metal or metalloid to those atoms.", "The remaining notes are on the crystal's structure and ground state.", "In our tests on five chlorides and bromides, the gap in r²SCAN with a U was up to 1.5 eV too narrow.", "r²SCAN+U+rVV10 can choose the wrong magnetic order, or give one to a crystal that really has none."], "caution": "The crystal's structure or ground state is in some doubt; see the notes after the results.", "structure": {"cell": {"a": 6.042, "c": 7.34}, "sites": [["Rb", "1a", 0, 0, 0], ["Ni", "1d", "1/3", "2/3", 0.5], ["Co", "1f", "2/3", "1/3", 0.5], ["Cl", "6l", 0.3712, 0.0152, 0.6789]], "relaxed_in": "r²SCAN+U+rVV10 (U = 2.4 eV on Ni and 2.3 eV on Co)", "starting_structure": "a calculated one from the Alexandria database"}, "values": {"mean_charges_e": {"Rb": 0.89, "Ni": 1.18, "Co": 1.25, "Cl": -0.55}, "mean_basin_volumes_Å3": {"Rb": 28.2, "Ni": 10.0, "Co": 8.7, "Cl": 27.7}}, "ground_state": {"method": "r²SCAN+U+rVV10", "program": "our DFT code", "energy_above_hull_meV_per_atom": 84, "magnetic_order": "ferromagnetic", "kind_of_order_is_decided_in_this_method": false}, "notes_on_the_results": {"notes": ["The basins leave out 8% of the cell, where the density is under 0.001 electrons per bohr³.", "The remaining notes are on the crystal's structure and ground state.", "The magnetic order is undecided, since the lowest states are too close to rank with confidence."]}, "run_times": {"this_property": ["Our DFT code, r²SCAN+U+rVV10 single point with Bader charges (9 atoms, 144 k-points, spin-polarised): 35 s on 16 vCPUs (Intel Xeon)."]}}